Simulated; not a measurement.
{"formula": "C22H30N4O6", "space_group": "P-1", "property": "orbital make-up of the electronic states", "method": {"name": "r²SCAN+rVV10, with Löwdin's projections of the states", "program": "our DFT code", "known_error": "In our tests on 61 crystals, our DFT code and VASP agreed within 0.05 eV on a centre and 1 point on a share nine times in ten, but another choice of orbitals often changes a share by 10 to 60% of itself, and typically moves a centre by 0.1 eV, or by 0.3 for an early metal's d and 0.7 for a metal's p."}, "notes": ["Our DFT code projects the states on free atoms' orbitals, made orthogonal by Löwdin's method, and our own script averages over energy, so counts and shares are approximate.", "A shell's centre is the mean energy of the middle 80% of its filled states, over all its element's atoms, and its marks are the means around their 10% and 90% points. Its count includes its share of the bonds, so a formally empty shell has one too.", "Energies are from the valence-band top, and states are counted down to −12 eV. A shell may have gaps between its marks, so its centre is a mean and needn't be a level. Weight in a distant band can pull a mark far out, and the centre too.", "The shares of the highest filled and the lowest empty state are means over any states that are degenerate with them. Those within 0.3 eV can differ, since a flatter band nearby can outweigh that state.", "The rest of the states lies in shells that aren't named, such as most elements' outer s, or in no orbital, as between the atoms.", "The remaining notes are on the crystal's structure and ground state.", "In a crystal of molecules, the gap in r²SCAN+rVV10 was typically 35 to 45% narrower than by G₀W₀ in our tests."], "caution": "Some of these results are doubtful; see the notes after them.", "structure": {"cell": {"a": 5.877, "b": 7.158, "c": 13.102, "alpha": 95.82, "beta": 103.82, "gamma": 96.39}, "sites": [["C", "2i", 0.0206, 0.3371, 0.2793], ["C", "2i", 0.0012, 0.2861, 0.6553], ["C", "2i", 0.15, 0.6709, 0.2827], ["C", "2i", 0.1315, 0.6192, 0.6578], ["C", "2i", 0.1626, 0.4805, 0.25], ["C", "2i", 0.1466, 0.426, 0.6231], ["C", "2i", 0.2284, 0.7346, 0.005], ["C", "2i", 0.3024, 0.3792, 0.5569], ["C", "2i", 0.3247, 0.1796, 0.5192], ["C", "2i", 0.3444, 0.2601, 0.9094], ["C", "2i", 0.4476, -0.0009, 0.1333], ["H", "2i", 0.031, 0.1895, 0.2549], ["H", "2i", 0.0078, 0.1381, 0.6309], ["H", "2i", 0.0979, 0.8318, 0.9905], ["H", "2i", 0.1607, 0.6141, 0.0394], ["H", "2i", 0.2608, 0.7816, 0.2595], ["H", "2i", 0.2705, 0.1554, 0.4326], ["H", "2i", 0.1897, 0.1598, 0.8667], ["H", "2i", 0.2653, 0.682, 0.9303], ["H", "2i", 0.2228, 0.0736, 0.5502], ["H", "2i", 0.3041, 0.3015, 0.173], ["H", "2i", 0.3208, 0.3101, 0.9872], ["H", "2i", 0.3568, 0.6989, 0.5847], ["H", "2i", 0.3617, 0.3796, 0.8649], ["H", "2i", 0.379, 0.9402, 0.8143], ["H", "2i", 0.5106, 0.1595, 0.5425], ["O", "2i", 0.2707, 0.0815, 0.129], ["O", "2i", 0.2603, 0.7632, 0.6311], ["O", "2i", 0.3128, 0.4421, 0.1906], ["N", "2i", 0.4453, 0.8334, 0.0771], ["N", "2i", 0.4271, 0.5222, 0.5311]], "relaxed_in": "r²SCAN+rVV10", "starting_structure": "a measured one from the Crystallography Open Database"}, "values": {"filled_shells": {"C 2p": {"electrons_per_atom": 2.7, "centre_eV": -5.95, "lower_mark_eV": -9.6, "upper_mark_eV": -2.1}, "H 1s": {"electrons_per_atom": 0.6, "centre_eV": -6.49, "lower_mark_eV": -10.0, "upper_mark_eV": -3.8}, "O 2p": {"electrons_per_atom": 4.6, "centre_eV": -5.1, "lower_mark_eV": -9.3, "upper_mark_eV": -1.9}, "N 2p": {"electrons_per_atom": 3.1, "centre_eV": -5.19, "lower_mark_eV": -9.0, "upper_mark_eV": -1.3}}, "shares_within_0.3_eV_of_the_valence_band_top_percent": {"C 2p": 61, "N 2p": 23, "O 2p": 14, "H 1s": 1, "the rest": 1}, "shares_within_0.3_eV_of_the_conduction_band_bottom_percent": {"C 2p": 74, "N 2p": 10, "O 2p": 8, "H 1s": 5, "the rest": 2}, "shares_of_the_highest_filled_state_percent": {"C 2p": 60, "N 2p": 25, "O 2p": 13, "H 1s": 1, "the rest": 1}, "shares_of_the_lowest_empty_state_percent": {"C 2p": 75, "N 2p": 10, "O 2p": 7, "H 1s": 5, "the rest": 3}}, "ground_state": {"method": "r²SCAN+rVV10", "program": "our DFT code", "energy_above_hull_meV_per_atom": 173, "magnetic_order": "none"}, "notes_on_the_results": {"notes": ["What a shell has below the lowest energy that is counted, as in the 2s bands of N, O and F, is left out, so its count can be short. That limit may run through a band here, so the marks and centres of H 1s may depend on it.", "The remaining notes are on the crystal's structure and ground state.", "Its volume ends 9% smaller than in the measured structure from which it began. The calculation leaves out thermal and zero-point expansion."]}, "run_times": {"this_property": ["Our DFT code, r²SCAN+rVV10 single point with density of states (62 atoms, 60 k-points, 400-point k-mesh for the density of states): 79 s on 16 vCPUs (AMD EPYC)."]}}